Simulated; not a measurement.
{"formula": "VAl10", "space_group": "Fd-3m", "property": "pair of antisites", "of": {"defect": "Al and V on each other's sites", "charge": 0}, "method": {"name": "r²SCAN supercell, relaxed in a fixed cell", "program": "dft", "known_error": "It wasn't checked against measurement; in seven tests a larger cell changed it by up to 0.34 eV, and may change it by more where the two atoms aren't neighbours or leave their sites."}, "notes": ["Those differ slightly, which adds to the error of any difference between the runs, and can by itself fail a check.", "Two nearby atoms of unlike elements, from among Al and V, were exchanged in a supercell of 88 atoms that repeats every 10.1 Å, and all atoms were relaxed in the fixed cell.", "An element's sites are numbered in the order in which the structure lists them."], "values": {"energy_to_exchange_two_nearby_atoms_eV": 2.82}, "structure": {"origin_choice": 2, "cell": {"a": 14.339}, "sites": [["V", "16c", 0, 0, 0], ["Al", "16d", 0.5, 0.5, 0.5], ["Al", "48f", 0.2649, 0.125, 0.125], ["Al", "96g", 0.0597, 0.0597, 0.8233]], "relaxed_in": "r²SCAN", "starting_structure": "a calculated one from the Materials Project"}, "ground_state": {"method": "r²SCAN", "program": "dft", "energy_above_hull_meV_per_atom": 25, "magnetic_order": "none"}, "notes_on_the_results": {"notes": ["The cheapest pair is Al3–V (2.81 Å), whose exchange takes 2.82 eV.", "The mean distance to the atoms that were nearest to each site goes from 2.78 to 2.72 Å with V on Al3's site (9 Al, which end at 2.62 to 2.81 Å) and from 2.68 to 2.68 Å with Al on V's site (11 Al and 1 V, which end at 2.55 to 2.87 Å).", "The exchanged atoms' moments: V +1.7 μB, against +0.0 on its own site. Each is counted in a sphere whose size follows the atom's shortest bond, so part of a change can come from that. It has a moment of 1.83 μB.", "A learned potential (PET-OMat) gave DFT its first guesses, and found no other low minimum by pushing the atoms around this pair, leaving aside any in which it goes back. Also relaxed: Al1–V (5.07 Å), 0.02 eV higher; Al2–V (2.54 Å), 0.09 eV higher."]}, "run_times": {"this_property": ["The learned potential PET-OMat, relaxations of a supercell with an antisite pair (88 atoms, 3 defect positions): 27 s on 16 vCPUs (Intel Xeon).", "r²SCAN relaxation in a fixed cell, 6 runs (88 atoms, 18 k-points): from 44 s (4 steps) to 2.0 min (spin-polarised, 4 steps) on 16 vCPUs (AMD EPYC), summing to 7.4 min.", "r²SCAN single point, 6 runs: from 17 s (44 atoms, 192 k-points) to 4.8 min (88 atoms, 96 k-points, spin-polarised) on 16 vCPUs (AMD EPYC), summing to 13 min.", "r²SCAN single point (44 atoms, 36 k-points): 20 s on 4 vCPUs (AMD EPYC).", "r²SCAN single point (88 atoms, 96 k-points, spin-polarised): 47 min on 16 vCPUs (AMD EPYC).", "Together these used 18 vCPU-hours.", "Its runs, timed or not, include those on the perfect crystal."]}}